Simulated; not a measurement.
{"material": "amorphous SiO₂/largely crystalline HfO₂ with an oxide layer of 75% Li and 25% Pb", "family": "dipole layers between amorphous silica and largely crystalline hafnia", "design": {"dopant": "Li", "codopant": "Pb", "share": 25}, "added_cations_1e14_per_cm2": {"Li": 5.44, "Pb": 1.81}, "method": "Learned potentials made this structure. NEP89 quenched the two films, and PET-MAD relaxed them, and then, with every mass set to 25 u, melted the middle of the stack at 5000 K, held it at 3200 K for 4.5 ps, cooled it to 1400 K in 9 ps and then to 100 K, and relaxed it. r²SCAN at 500 eV (PAW, Γ point, dipole correction) then relaxed it for up to 12 steps, towards 0.12 eV/Å. Atoms tagged 0 stayed where the potentials put them, and those tagged 2 moved as one body. The undoped stacks' and crystalline oxides' values were calculated beforehand in the DFT code, with the same PAW files. A threshold shift is the vacuum step of a blank, which is the same stack with a layer of HfO₂, less this stack's.", "check_against_measurements": "This method missed its check: for six elements, differences between mean shifts were 0.32 V off, where 0.25 was allowed and predicting no change gives 0.44. That supports a large change's direction, and not its size. The other quantities are unchecked. No measured shift was compared for Li. No measured shift was compared for Pb.", "limits": "There is no silicon channel, gate metal or fixed charge, and the layer was put at the interface by hand. The potentials have no explicit long-range electrostatics. PET-MAD's energies favour large dipoles more than r²SCAN's do, so it probably exaggerates differences between layers. The slab's free faces can set its gap. The melt's height is fixed by an assumed volume for each oxide, which the added thickness mostly repeats.", "note": "This is one small glass. Its step scatters from glass to glass by 0.6 to 1.2 V, depending on the layer, so only the mean of many is a prediction. A state's shares are as the DFT code divides it among the atoms, and another division would give other shares.", "zero_of_the_shifts": "The blank only adds HfO₂ to HfO₂, which should shift nothing, yet its vacuum step lies 0.26 ± 0.05 V from that of the stack with no layer, for an unknown cause. So the zero of these shifts is unsure by about that much, and those from the blank were mostly more negative than the measured ones.", "threshold_shift_of_all_cells_V": {"mean": -0.996, "standard_error": 0.079, "cells": 126, "mean_from_the_stack_with_no_layer": -0.726}, "r2SCAN": {"vacuum_step_hafnia_less_silica_eV": 0.78, "slab_gap_eV": 3.384, "highest_filled_state_shares": {"O": 0.95, "Si": 0.0, "Hf": 0.05, "Li": 0.0, "Pb": 0.0}, "lowest_empty_state_shares": {"O": 0.61, "Si": 0.22, "Hf": 0.02, "Li": 0.01, "Pb": 0.14}, "threshold_shift_V": -1.664, "largest_force_left_eV_per_angstrom": 0.097, "dopants": {"Li": {"effective_coordination_number": 3.4, "oxygen_bond_angstrom": 1.993, "share_of_its_oxygens_on_Si": 0.3, "share_of_its_oxygens_on_Hf": 0.8}, "Pb": {"effective_coordination_number": 3.0, "oxygen_bond_angstrom": 2.273, "share_of_its_oxygens_on_Si": 0.2, "share_of_its_oxygens_on_Hf": 0.8}}, "Si_O_Si_bridges": 45, "oxygens_on_one_Si": 6, "O_O_bonds": 0}, "structure_from_the_learned_potentials": {"cell_angstrom": [10.5, 10.5, 28.0], "elements": "O Si O O O O Si O O O Si O O Si O O Si Si Si O O Si O O O Si Si O Si O O O Si O O Si Si O O Si O Si O Si O O O O Si Si O O Si O O Si O O Si O O O O O O O Si O O O Si O O O Hf O O O O O Hf O O Hf O O Hf O O O Hf O O O Hf O O O Hf O Hf O O O O O O O O O O O Hf O O Hf Hf Hf O O Hf O O Hf Hf Hf Hf Hf Hf Hf O O O Hf Hf Hf O O O O O O Hf O O Li O Li Li Li Pb O Pb O Li O Li", "tags": "0100100010110011011101001011001101001001100010000001001000010111011011111122122211121122122121122121112221121222221121222221212221111111211112121111111111111", "positions_angstrom": [[7.891, 5.193, 6.352], [9.244, 1.828, 10.395], [6.822, 0.282, 8.081], [1.609, 0.13, 8.032], [1.823, 1.4, 10.329], [0.536, 1.276, 5.91], [8.693, 3.921, 7.016], [8.406, 7.182, 8.053], [3.87, 8.729, 12.09], [0.491, 7.145, 7.945], [8.885, 4.694, 10.121], [7.742, 1.899, 9.878], [2.058, 3.404, 5.402], [9.74, 7.282, 8.992], [9.773, 6.084, 10.116], [7.304, 9.183, 9.929], [4.563, 2.6, 8.29], [2.693, 7.727, 11.608], [3.423, 4.826, 11.401], [7.416, 5.039, 10.65], [5.439, 8.671, 7.785], [8.705, 9.389, 10.757], [3.94, 5.146, 5.263], [1.858, 6.798, 5.672], [3.137, 5.095, 9.816], [4.308, 0.776, 5.962], [6.078, 5.816, 11.146], [2.871, 6.177, 12.147], [6.03, 9.64, 8.935], [7.02, 7.79, 5.879], [6.168, 10.064, 12.254], [3.846, 0.904, 11.939], [7.302, 1.797, 8.348], [9.842, 8.767, 9.658], [4.41, 7.724, 5.517], [0.564, 7.515, 6.349], [6.553, 10.112, 13.857], [9.622, 7.086, 5.721], [4.414, 2.258, 5.213], [3.15, 2.036, 11.035], [9.246, 0.419, 11.213], [1.221, 1.483, 8.834], [6.127, 2.892, 8.388], [3.434, 6.524, 5.999], [5.009, 4.687, 11.655], [3.928, 3.719, 7.336], [5.436, 10.142, 5.604], [4.317, 1.161, 7.553], [8.194, 6.815, 6.473], [3.628, 3.622, 5.747], [8.135, 2.38, 7.064], [0.8, 3.665, 18.205], [0.884, 2.815, 6.331], [3.536, 6.479, 7.609], [10.131, 1.52, 9.079], [1.424, 10.497, 6.41], [8.848, 4.271, 8.576], [2.868, 0.084, 5.674], [5.616, 8.594, 6.168], [9.53, 3.373, 10.947], [0.703, 9.109, 6.091], [5.284, 6.56, 9.867], [2.753, 3.402, 11.847], [4.853, 10.032, 9.968], [10.112, 3.799, 6.242], [4.046, 2.501, 9.794], [3.763, 6.474, 9.206], [1.507, 2.741, 7.847], [2.867, 7.668, 9.929], [8.925, 8.558, 12.081], [4.702, 10.034, 11.605], [1.243, 8.377, 11.809], [3.837, 8.47, 16.968], [6.513, 8.52, 18.158], [10.063, 0.624, 21.258], [8.316, 10.008, 20.971], [1.282, 8.396, 17.197], [6.564, 9.686, 22.782], [8.314, 7.284, 20.779], [8.311, 2.035, 20.771], [9.741, 4.797, 17.418], [6.508, 5.938, 19.068], [6.46, 6.742, 12.396], [4.812, 8.539, 22.36], [10.175, 0.843, 19.124], [9.31, 8.801, 18.109], [1.312, 8.54, 22.363], [1.312, 4.762, 20.973], [3.131, 0.682, 19.156], [4.812, 10.009, 20.968], [8.312, 3.286, 22.357], [9.887, 6.112, 19.042], [8.313, 4.76, 20.971], [3.889, 5.615, 16.495], [8.079, 7.344, 18.641], [3.064, 1.993, 22.727], [3.067, 7.245, 22.736], [10.269, 9.669, 14.822], [6.563, 5.873, 21.262], [1.602, 7.459, 14.34], [10.405, 8.28, 13.462], [7.456, 8.875, 14.389], [4.81, 4.761, 20.972], [6.559, 7.245, 22.73], [6.562, 1.994, 22.725], [5.791, 3.508, 17.703], [8.536, 3.436, 18.231], [4.809, 7.286, 20.776], [3.037, 6.0, 19.15], [4.81, 2.035, 20.771], [10.059, 1.992, 22.73], [1.312, 10.01, 20.97], [3.062, 0.624, 21.256], [1.309, 7.288, 20.781], [7.093, 1.094, 14.236], [8.414, 1.536, 18.515], [8.314, 8.538, 22.362], [2.578, 4.752, 17.809], [3.061, 9.686, 22.783], [1.309, 2.037, 20.773], [4.811, 3.286, 22.357], [10.064, 9.685, 22.786], [10.06, 7.243, 22.739], [1.491, 1.813, 18.63], [10.062, 5.876, 21.265], [10.376, 9.841, 16.826], [1.311, 3.288, 22.359], [6.564, 0.623, 21.255], [3.061, 5.876, 21.264], [5.586, 9.111, 16.513], [9.676, 3.921, 15.589], [1.355, 0.669, 17.031], [5.017, 0.582, 17.011], [7.27, 6.778, 14.219], [6.045, 5.327, 16.703], [4.879, 1.836, 18.495], [6.562, 4.434, 22.785], [6.733, 4.948, 14.929], [9.349, 6.657, 14.063], [8.86, 0.854, 16.69], [1.182, 5.678, 16.55], [10.062, 4.433, 22.787], [2.449, 7.284, 16.094], [3.06, 4.434, 22.787], [5.958, 7.22, 15.73], [0.761, 7.552, 18.935], [3.197, 2.901, 18.01], [5.373, 1.305, 15.297], [2.85, 9.967, 17.602], [1.308, 9.019, 9.785], [0.459, 5.006, 14.23], [5.153, 9.98, 14.654], [9.178, 1.719, 14.632], [6.631, 0.954, 19.145], [4.903, 7.289, 18.966], [8.102, 6.049, 17.015], [7.057, 4.149, 19.078]]}, "structure_after_r2SCAN": {"cell_angstrom": [10.5, 10.5, 28.0], "elements": "O Si O O O O Si O O O Si O O Si O O Si Si Si O O Si O O O Si Si O Si O O O Si O O Si Si O O Si O Si O Si O O O O Si Si O O Si O O Si O O Si O O O O O O O Si O O O Si O O O Hf O O O O O Hf O O Hf O O Hf O O O Hf O O O Hf O O O Hf O Hf O O O O O O O O O O O Hf O O Hf Hf Hf O O Hf O O Hf Hf Hf Hf Hf Hf Hf O O O Hf Hf Hf O O O O O O Hf O O Li O Li Li Li Pb O Pb O Li O Li", "tags": "0100100010110011011101001011001101001001100010000001001000010111011011111122122211121122122121122121112221121222221121222221212221111111211112121111111111111", "positions_angstrom": [[7.891, 5.193, 6.352], [9.246, 1.839, 10.391], [6.822, 0.282, 8.081], [1.609, 0.13, 8.032], [1.815, 1.405, 10.324], [0.536, 1.276, 5.91], [8.693, 3.921, 7.016], [8.406, 7.182, 8.053], [3.787, 8.709, 12.043], [0.491, 7.145, 7.945], [8.866, 4.705, 10.123], [7.746, 1.914, 9.87], [2.058, 3.404, 5.402], [9.74, 7.282, 8.992], [9.769, 6.085, 10.108], [7.298, 9.179, 9.895], [4.563, 2.6, 8.29], [2.612, 7.697, 11.589], [3.41, 4.813, 11.399], [7.397, 5.051, 10.64], [5.439, 8.671, 7.785], [8.685, 9.396, 10.731], [3.94, 5.146, 5.263], [1.858, 6.798, 5.672], [3.144, 5.066, 9.803], [4.308, 0.776, 5.962], [6.071, 5.824, 11.209], [2.811, 6.153, 12.12], [6.03, 9.64, 8.935], [7.02, 7.79, 5.879], [6.128, 9.978, 12.194], [3.834, 0.882, 11.915], [7.302, 1.797, 8.348], [9.823, 8.778, 9.629], [4.41, 7.724, 5.517], [0.564, 7.515, 6.349], [6.362, 10.084, 13.821], [9.622, 7.086, 5.721], [4.414, 2.258, 5.213], [3.148, 2.026, 11.032], [9.243, 0.42, 11.186], [1.221, 1.483, 8.834], [6.127, 2.892, 8.388], [3.434, 6.524, 5.999], [4.993, 4.675, 11.66], [3.928, 3.719, 7.336], [5.436, 10.142, 5.604], [4.317, 1.161, 7.553], [8.194, 6.815, 6.473], [3.628, 3.622, 5.747], [8.135, 2.38, 7.064], [0.324, 3.72, 17.967], [0.884, 2.815, 6.331], [3.536, 6.479, 7.609], [10.13, 1.536, 9.066], [1.424, 10.497, 6.41], [8.848, 4.271, 8.576], [2.868, 0.084, 5.674], [5.616, 8.594, 6.168], [9.527, 3.386, 10.934], [0.703, 9.109, 6.091], [5.27, 6.562, 9.905], [2.75, 3.383, 11.842], [4.825, 10.013, 9.938], [10.112, 3.799, 6.242], [4.04, 2.486, 9.784], [3.759, 6.462, 9.219], [1.507, 2.741, 7.847], [2.826, 7.636, 9.906], [8.836, 8.556, 12.042], [4.652, 9.99, 11.578], [1.154, 8.345, 11.714], [3.553, 8.466, 16.994], [6.256, 8.724, 17.976], [9.619, 0.69, 21.015], [7.872, 10.073, 20.728], [0.972, 8.526, 17.016], [6.12, 9.751, 22.54], [7.87, 7.35, 20.536], [7.867, 2.1, 20.529], [9.304, 4.88, 17.161], [6.126, 5.984, 18.668], [6.462, 6.694, 12.48], [4.368, 8.604, 22.117], [9.727, 0.924, 18.877], [9.077, 8.831, 18.027], [0.868, 8.606, 22.121], [0.868, 4.827, 20.731], [2.674, 0.716, 18.92], [4.368, 10.074, 20.726], [7.868, 3.351, 22.115], [9.445, 6.132, 18.81], [7.869, 4.825, 20.729], [3.448, 5.568, 16.32], [7.733, 7.445, 18.395], [2.62, 2.058, 22.484], [2.623, 7.31, 22.493], [10.0, 9.706, 14.671], [6.119, 5.939, 21.02], [1.562, 7.588, 14.223], [10.303, 8.267, 13.413], [7.194, 8.876, 14.51], [4.366, 4.826, 20.73], [6.115, 7.311, 22.488], [6.118, 2.059, 22.483], [5.321, 3.518, 17.568], [8.05, 3.542, 17.928], [4.365, 7.351, 20.533], [2.588, 6.098, 18.903], [4.366, 2.1, 20.529], [9.615, 2.057, 22.488], [0.868, 10.075, 20.728], [2.618, 0.69, 21.014], [0.865, 7.353, 20.538], [6.827, 1.099, 14.15], [7.969, 1.642, 18.282], [7.87, 8.603, 22.119], [2.084, 4.794, 17.646], [2.617, 9.752, 22.541], [0.865, 2.102, 20.531], [4.367, 3.351, 22.115], [9.62, 9.75, 22.544], [9.616, 7.308, 22.497], [1.049, 1.879, 18.41], [9.618, 5.941, 21.023], [10.009, 9.926, 16.673], [0.867, 3.353, 22.117], [6.12, 0.688, 21.013], [2.617, 5.941, 21.022], [5.243, 9.161, 16.357], [9.333, 3.933, 15.348], [0.95, 0.783, 16.781], [4.559, 0.614, 16.787], [7.118, 6.729, 14.444], [5.504, 5.348, 16.654], [4.416, 1.85, 18.297], [6.118, 4.499, 22.542], [6.373, 4.934, 14.951], [9.245, 6.68, 14.027], [8.467, 0.893, 16.49], [0.768, 5.761, 16.332], [9.618, 4.498, 22.545], [2.162, 7.339, 16.039], [2.616, 4.499, 22.544], [5.523, 7.23, 15.659], [0.241, 7.744, 18.723], [2.748, 2.978, 17.882], [5.067, 1.331, 15.1], [2.466, 10.034, 17.379], [1.283, 9.003, 9.812], [0.262, 4.974, 14.118], [4.879, 9.992, 14.466], [8.912, 1.745, 14.447], [6.201, 1.028, 18.903], [4.368, 7.581, 18.725], [7.881, 6.344, 16.61], [6.622, 4.166, 18.908]]}, "run_times": ["melt and quench of 2 cells with the learned potential PET-MAD, 64 runs (157 atoms): 3,296 to 5,521 s each on 4 vCPUs (AMD EPYC, Intel Xeon).", "r²SCAN relaxation, 126 runs (157 atoms): 100 to 691 s each on 16 vCPUs (AMD EPYC, Intel Xeon).", "HSE06 single point, 4 runs (157 atoms): 333 to 671 s each on 16 vCPUs (AMD EPYC, Intel Xeon)."]}